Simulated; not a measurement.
{"series": "Loss of H from InHₙCl₃₋ₙ as a radical, in the gas", "what_changes": "the number of H ligands, n", "about": "These values are gathered from the members' own records, and the series may have further members that aren't given here. A pair of members is compared in the methods that have both. The methods disagree on it if two put it in opposite orders, each by more than any stated margin, and it's otherwise too close to tell if one is within that margin. Signs are counted likewise. A percentage is null where the mean size is within the margin. Agreement between methods doesn't show that they're right.", "quantities": [{"quantity": "the reaction's enthalpy at 298 K, in kJ/mol", "methods_and_checks": ["Single points, in Gaussian bases, on PBE0-D3(BJ) structures, with shared vibrational and spin–orbit terms. CCSD(T) is in a triple-zeta basis, with MP2's correction to quadruple zeta. A member may never have been made. The check that follows covers only the members that are marked as within it. On 36 measured main-group bond enthalpies (nearly all to H, halogens or alkyls, and none of them to Ga or In), ωB97M-V is off by a mean of 10 kJ/mol (3.1%), and passes the marks that were set beforehand."], "members": [{"member": "InHCl2", "ωB97M-V": 287.1, "PBE0-D3(BJ)": 269.5, "r²SCAN-D4": 271.3, "ωB97M(2)": 284.8, "CCSD(T)": 284.3}, {"member": "InH2Cl", "ωB97M-V": 293.4, "PBE0-D3(BJ)": 276.7, "r²SCAN-D4": 277.0, "ωB97M(2)": 290.9, "CCSD(T)": 290.8}, {"member": "InH3", "ωB97M-V": 303.3, "PBE0-D3(BJ)": 288.2, "r²SCAN-D4": 289.4, "ωB97M(2)": 301.5, "CCSD(T)": 301.3}], "agreement": {"margin": 4.0, "all methods": {"on_each_member's_sign": {"agree": 3, "disagree": 0}, "on_each_pair's_order": {"agree": 3, "disagree": 0}}, "PBE0-D3(BJ) against ωB97M-V": {"on_each_member's_sign": {"agree": 3, "disagree": 0}, "on_each_pair's_order": {"agree": 3, "disagree": 0}, "mean_difference": -16.5, "mean_absolute_difference_as_percent_of_the_mean_size": 5.6, "mean_absolute_difference_in_changes_between_members_as_percent_of_their_mean_size": 15.4}, "r²SCAN-D4 against ωB97M-V": {"on_each_member's_sign": {"agree": 3, "disagree": 0}, "on_each_pair's_order": {"agree": 3, "disagree": 0}, "mean_difference": -15.4, "mean_absolute_difference_as_percent_of_the_mean_size": 5.2, "mean_absolute_difference_in_changes_between_members_as_percent_of_their_mean_size": 15.4}, "ωB97M(2) against ωB97M-V": {"on_each_member's_sign": {"agree": 3, "disagree": 0}, "on_each_pair's_order": {"agree": 3, "disagree": 0}, "mean_difference": -2.2, "mean_absolute_difference_as_percent_of_the_mean_size": 0.7, "mean_absolute_difference_in_changes_between_members_as_percent_of_their_mean_size": 4.3}, "CCSD(T) against ωB97M-V": {"on_each_member's_sign": {"agree": 3, "disagree": 0}, "on_each_pair's_order": {"agree": 3, "disagree": 0}, "mean_difference": -2.47, "mean_absolute_difference_as_percent_of_the_mean_size": 0.8, "mean_absolute_difference_in_changes_between_members_as_percent_of_their_mean_size": 4.9}}}, {"quantity": "the length of the bond that breaks, in Å", "methods_and_checks": ["Relaxed in PBE0-D3(BJ), in the DFT code. On 33 measured gas-phase bond lengths, PBE0-D3(BJ) is off by a mean of 0.009 Å (0.5%), and passes the marks that were set beforehand."], "members": [{"member": "InHCl2", "PBE0-D3(BJ)": 1.695}, {"member": "InH2Cl", "PBE0-D3(BJ)": 1.706}, {"member": "InH3", "PBE0-D3(BJ)": 1.725}]}]}